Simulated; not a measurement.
{"property": "binding of a point defect to a dislocation", "host": "AlSb", "host_structure": "zinc-blende", "dislocation": "30° Shockley partial", "burgers_vector": "1/6⟨112⟩, 2.52 Å long", "line": "⟨110⟩", "glide_plane": "{111}", "core": "Sb core", "form": "glide set, with its core atoms paired along the line", "defect": "Fe in place of Al", "series": ["Substitutes for Al, and its vacancy, at the 30° Shockley partial (Sb core) in AlSb, by defect", "Fe in place of Al at the dislocations of AlSb, by dislocation"], "definition": "The defect's energy in the perfect crystal less that at its best place found at the core, each over the same cell without it, so that a positive value means attraction. The defect is defined by the atoms added and removed, and may take any shape. The main value has the Fermi level at the middle of each method's own gap, and on each side the charge that HSE06 makes stable there, among those found. The cores' own bands keep their filling.", "cell": "A periodic cell of 576 atoms, 17.5 Å long along the line, has two straight dislocations of opposite sign, joined by a ribbon of intrinsic stacking fault. Each lies 21 Å from the nearest other, and the cell was strained to cancel its mean stress, except along the line. The two cores are chemically unlike, and can carry opposite charges, which shifts each one's electrostatic potential. One dislocation takes the defect.", "method": "Plane-wave PAW DFT in our DFT code, at 0 K, with no vibrations or spin–orbit coupling. Every run has a cutoff of 330 eV (the middle of its fade, and below the program's default for many elements), with our DFT code's larger frozen core for Sb, and Gaussian smearing of 0.01 eV. r²SCAN relaxed the structures, at its own lattice. The values in HSE06 and a dielectric-dependent r²SCAN hybrid (9.7% exact exchange, which is 1/ε∞ in r²SCAN) are single points on those. Each supercell's energy follows our DFT code's search for lower electronic states, magnetic ones included. The reference is a perfect supercell of 576 atoms with the same length along the line. Forces are under 0.02 eV/Å, at the k-point (¼, ¼, ¼). Charged cells have Kumagai and Oba's correction, with r²SCAN's static permittivity (a mean of 11.6), and the two cells are aligned by the potential at the atoms farthest from the cores. A charge counts only where our own test finds its carriers bound to the defect, and not spread through the cell or along a core. A carrier that only a hybrid's own relaxation would trap is missed.", "search": "At the core the learned potential PET-OMat made 68 relaxations, from unlike sites and from random leaps. At each charge of the main search another learned potential relaxed 48 starts. DFT relaxed 19 structures: the lowest of those and some sites picked for their strain or bonding, and at other charges its own lowest and some with a bond opened. The perfect crystal was searched likewise, with 7 in DFT.", "known_errors": "This kind of calculation missed its small check against measurements. In Si, r²SCAN binds neutral O 44% and neutral B 90% more strongly than measured, and neutral Au 53% more weakly, though measurements average over sites. A weaker check of sites, mostly against images of nitride alloys, passed with 9 of 10: in eight cases in GaN, AlN and diamond (four from one experiment) r²SCAN puts the solute on the observed side of the core, as its size alone would, and in GaN it picks the dislocation that gathers more Al, but not the one that gathers more Mg. Binding energies in other hosts, and the charge levels, are unchecked. In 15 repeats, a cell with 1.8 times the atoms changed r²SCAN's binding by 0.025 eV (3%) on average, and by up to 0.08 eV (20%) for a charged dopant in GaAs. In 5, a longer line changed it by 0.016 eV (1%) on average. In 29 random cases, two searches from different seeds, one twice as wide and neither with exchanges of atoms, gave main values within 0.05 eV in 25. For a vacancy and an interstitial in SiC they differed by 0.6 and 0.7 eV (19 and 66%). In 6 cases the energy at some charge differed by over 0.1 eV, so the other charges and the levels are less sure. On 67 bindings in 14 semiconductors, r²SCAN in VASP differed by 0.024 eV (2%) on average, and at most by 0.18 eV (43%), for Cu in InP. That leaves out five in which VASP ended in another spin state, and those in which it gave no value. In 58 tests of r²SCAN, PBEsol and RPBE on small cells, these settings gave forces within 0.5% of those at 600 eV with the default cores.", "doubts": ["A charged defect's binding here includes the electrostatic potential of a charged line, which depends on the distance to the other core, and in a real crystal on its screening."], "charge": {"at_the_core": -1, "in_the_perfect_crystal": -1}, "binding_energy_eV": {"r²SCAN": 0.5, "HSE06": 0.48, "dielectric-dependent r²SCAN hybrid": 0.5}, "agreement": "All find attraction. They span 0.02 eV, or 4% of their mean size.", "by_charge": {"+1": {"r²SCAN at the core": "leaves holes in a band", "r²SCAN in the perfect crystal": "4 Sb + 2 Al at 2.55–3.00 Å, 2.0 μB, and metastable, as freeing carriers to a band gains 2.23 eV"}, "0": {"r²SCAN at the core": "4 Sb at 2.65–2.67 Å, 3.0 μB", "r²SCAN in the perfect crystal": "4 Sb at 2.64 Å, 5.0 μB", "binding_eV": {"r²SCAN": 0.23, "HSE06": 0.42}}, "−1": {"r²SCAN at the core": "4 Sb at 2.65–2.68 Å, 4.0 μB", "r²SCAN in the perfect crystal": "4 Sb at 2.63 Å, 4.0 μB", "binding_eV": {"r²SCAN": 0.5, "HSE06": 0.48}}, "−2": {"r²SCAN at the core": "4 Sb at 2.55–2.65 Å, 3.0 μB, but not stable while the clean core is neutral, so the core itself may hold these carriers", "r²SCAN in the perfect crystal": "4 Sb at 2.59 Å, 3.0 μB"}, "−3": {"r²SCAN at the core": "4 Sb at 2.67–2.72 Å, 4.0 μB, but not stable while the clean core is neutral, so the core itself may hold these carriers", "r²SCAN in the perfect crystal": "not calculated"}}, "charge_levels": {"about": "Transitions between the charges that count, in eV above the perfect crystal's valence edge, so with no shallow, hydrogen-like ones. HSE06 has only the charges that r²SCAN makes stable in or near its gap, at the core or in the crystal. The core's are given only within the window in which the clean core stays neutral, as judged by the clean array's bands and by opening a bond to trap two carriers.", "r²SCAN": {"crystal's_gap": 1.52, "in_the_perfect_crystal": {"0/−1": 0.5, "−1/−2": 1.43}, "window": [0.14, 0.78], "at_the_core": {"0/−1": 0.24}, "binding_eV_with_the_Fermi_level_at_the_window's_ends": [0.23, 0.5]}, "HSE06": {"crystal's_gap": 1.79, "in_the_perfect_crystal": {"0/−1": 0.28}, "window": [0.14, 1.01], "at_the_core": {"0/−1": 0.21}, "binding_eV_with_the_Fermi_level_at_the_window's_ends": [0.42, 0.48]}}, "by_place": {"about": "r²SCAN's binding at each unlike place that it relaxed, with the charge 0 there and in the perfect crystal.", "columns": ["x from the core's middle (Å)", "y", "the clean site's volume (% over the crystal's)", "nearest atoms", "binding (eV)"], "rows": [[-2.4, 0.1, 6.5, "4 Sb at 2.65–2.67 Å, with 3 μB, for 5 in the crystal", 0.23], [2.1, 0.0, 7.0, "4 Sb at 2.65–2.67 Å, with 3 μB, for 5 in the crystal", 0.19], [2.3, 0.0, -0.9, "4 Sb at 2.62–2.65 Å", 0.05], [1.1, -7.3, -2.6, "4 Sb at 2.60–2.62 Å", 0.04], [-9.6, 10.8, 0.1, "4 Sb at 2.64 Å", 0.0, "between the dislocations"]]}, "structures_in_r²SCAN": {"about": "Of the main states. Atoms are given in Å from the guest, with z along the line, and at the core y normal to {111}. The crystal's nearest neighbours are 2.68 Å apart. A Löwdin charge depends on its basis, and suits only a comparison of the two places.", "clean_core": {"period_ang": 8.74, "in_8.74_ang_of_line": {"rings_of_3_4_5_or_7_atoms": {"5": 3}, "atoms_without_their_four_usual_neighbours": {"Sb bonded to 3 Al and 1 Sb": 2}}, "shortest_and_longest_bonds_ang": {"Al–Sb": [2.63, 2.77], "Sb–Sb": [2.93, 2.93]}, "least_and_greatest_bond_angle_deg": [92, 124]}, "at_the_core": {"ang_from_the_core's_middle": 2.1, "side": "level with its middle", "clean_site's_Voronoi_volume_percent_over_the_crystal's": 7.0, "clean_site's_neighbours": {"Sb": 4}, "electron's_potential_energy_at_the_clean_site_over_the_far_atoms'_eV": -0.37, "nearest_atoms": "4 Sb at 2.65–2.68 Å", "ang_off_its_site": 0.05, "host_atoms_that_moved_over_0.3_bonds": 0, "Lowdin_charge_e": 0.89, "moment_added_to_the_cell_muB": 4.0, "guest's_Hirshfeld_moment_muB": 3.4, "charge_correction_eV": 0.06, "atoms": ["Fe 0.00 0.00 0.00", "Sb -2.20 -1.06 1.04", "Sb -0.25 2.57 -0.65", "Sb 1.44 -0.98 2.02", "Sb 1.25 -0.88 -2.20", "Al -1.55 3.45 1.47", "Al 0.20 -0.05 4.16", "Al 2.28 3.51 -0.49", "Al -2.24 -3.67 0.43", "Al 3.89 -0.03 1.98", "Al 1.48 -3.54 -2.12", "Al 3.77 -0.02 -2.37", "Al 0.23 -0.01 -4.53", "Al 1.53 -3.62 2.27", "Sb -0.19 2.59 3.74", "Al -4.59 -0.01 0.79", "Sb -2.21 -1.13 3.96", "Al -1.54 3.49 -2.86", "Sb 3.63 2.63 1.72"]}, "in_the_perfect_crystal": {"nearest_atoms": "4 Sb at 2.63 Å", "ang_off_its_site": 0.01, "host_atoms_that_moved_over_0.3_bonds": 0, "Lowdin_charge_e": 0.89, "moment_added_to_the_cell_muB": 4.0, "guest's_Hirshfeld_moment_muB": 3.39, "charge_correction_eV": 0.06, "atoms": ["Fe 0.00 0.00 0.00", "Sb -2.49 -0.87 0.00", "Sb 1.25 -0.88 -2.14", "Sb 1.25 -0.88 2.14", "Sb -0.01 2.63 0.00", "Al -2.52 -3.53 0.00", "Al 0.03 -0.02 4.34", "Al 0.03 -0.02 -4.34", "Al 2.49 3.55 0.00", "Al -3.78 -0.02 2.15", "Al -1.24 3.57 2.15", "Al -3.78 -0.01 -2.16", "Al -1.24 3.57 -2.16", "Al 1.28 -3.53 -2.20", "Al 1.28 -3.54 2.19", "Al 3.76 -0.02 -2.20", "Al 3.76 -0.02 2.19"]}}, "run_times": ["r²SCAN relaxation of the host alone in the dipole's cell, with a search for lower electronic states, in our DFT code (576 atoms): 37 s on one H100.", "a search of a defect's sites and shapes, with the learned potential PET-OMat, 2 runs (576 atoms): 153 to 197 s each on 16 vCPUs (AMD EPYC).", "r²SCAN relaxation of the defect in the dipole's cell, with a search for lower electronic states, in our DFT code, 19 runs (576 atoms): 66 to 319 s each on one H100.", "relaxations with a learned potential, and not DFT, 9 runs (576 atoms): 3 to 8 s each on one shared H100.", "r²SCAN relaxation of the host after the guest has left, in the dipole's cell, with a search for lower electronic states, in our DFT code (576 atoms): 47 s on one H100.", "HSE06 single point of the defect in the dipole's cell, with a search for lower electronic states, in our DFT code, 4 runs (576 atoms): 359 to 578 s each on one H100.", "HSE06 single point of the host alone in the dipole's cell, with a search for lower electronic states, in our DFT code (576 atoms): 66 s on one H100.", "r²SCAN relaxation of carriers that the clean core traps, in the dipole's cell, with a search for lower electronic states, in our DFT code, 2 runs (576 atoms): 40 to 42 s each on one H100.", "HSE06 single point of carriers that the clean core traps, in the dipole's cell, with a search for lower electronic states, in our DFT code (576 atoms): 70 s on one H100.", "dielectric-dependent r²SCAN hybrid single point of the defect in the dipole's cell, with a search for lower electronic states, in our DFT code (576 atoms): 459 s on one H100.", "dielectric-dependent r²SCAN hybrid single point of the host alone in the dipole's cell, with a search for lower electronic states, in our DFT code (576 atoms): 89 s on one H100.", "r²SCAN relaxation of the host alone in the perfect supercell, with a search for lower electronic states, in our DFT code (576 atoms): 31 s on one H100.", "r²SCAN relaxation of the defect in the perfect supercell, with a search for lower electronic states, in our DFT code, 7 runs (576 atoms): 60 to 142 s each on one H100.", "HSE06 single point of the defect in the perfect supercell, with a search for lower electronic states, in our DFT code, 3 runs (576 atoms): 250 to 700 s each on one H100.", "HSE06 single point of the host alone in the perfect supercell, with a search for lower electronic states, in our DFT code (576 atoms): 67 s on one H100.", "dielectric-dependent r²SCAN hybrid single point of the defect in the perfect supercell, with a search for lower electronic states, in our DFT code (576 atoms): 560 s on one H100.", "dielectric-dependent r²SCAN hybrid single point of the host alone in the perfect supercell, with a search for lower electronic states, in our DFT code (576 atoms): 93 s on one H100."]}